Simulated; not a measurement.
{"material": "CuAu(101) on ZnTiO₃(0001) (ilmenite structure)", "family": "metal films on oxides and halides", "design": {"metal": "CuAu(101)", "substrate": "ZnTiO3(0001)"}, "interface": "CuAu(101) on ZnTiO₃(0001) (ilmenite structure)", "metal_structure": "L1₀", "model": "A clean film on a clean face, at 0 K. It is strained to a common cell with at least six of its atoms to a layer, and never to a smaller one or a multiple of that, even where the two lattices match, so it usually meets the face at many different sites. The work of adhesion is the work to part them, or twice the metal's surface energy if that is less. The contact angle follows from it by the Young–Dupré equation.", "method": "r²SCAN+rVV10 with PAW at 450 eV, in the DFT code. The learned potential PET-MAD searched for the face's reconstruction and the film's placing, and DFT relaxed the lowest that it found, with the ceramic's lower half held and the film's outer layers rigid. There is no dipole correction. Each material's crystal and surface energy, and an insulator's band edges, were calculated once beforehand, and aren't among this design's timed runs.", "check_against_measurements": {"summary": "The work of adhesion was compared with published wetting, mostly read at second hand (Harding 1970, Ogino 1973, Li 1992, Gladkikh 2015, and others). Nearly all is of liquid drops, whose works were divided by 0.78, the median ratio of the liquids' measured tensions to the calculated surface energies. On 46 pairs, changes were 0.73 J/m² off, against 0.84 for predicting none, but changes of substrate alone were no better than predicting none, and Fe, Co and Ni on silica came out about 1 J/m² too low. So the least change is supported only for a change of metal. A single contact angle, fitted to all pairs, does better, at 0.60. Pairs that reacted in the laboratory were left out, though some are allowed here, such as Ti on MgO. The angle was not scored, and the height and the barrier are unchecked. Three pairs that were found later, on Y₂O₃ and BaTiO₃, were missed by 0.4 to 0.6 J/m², and leave those figures nearly as they are. Only 16 of the listed crystals were compared, so the rest are unchecked, as are films of Sb, Bi and compounds.", "properties": {"work of adhesion": {"bar": "missed, with an error in a change of 0.73 J/m² where at most 0.45 was allowed, and 73% of signs right where 80% were needed", "least_change_taken_as_resolved": "0.8 J/m²"}}, "failed": {"a work of adhesion's change between two substrates": "an error in a change of 0.68 J/m², against a bar of 0.45 and 0.60 for predicting no change"}}, "warnings": ["There is no Hubbard U, and no spin unless the metal is a magnet, so electrons that pass to the oxide's cations are poorly described.", "The film is perfectly ordered, and none of its elements is let gather at a face. Its contact angle is only formal."], "work_of_adhesion_J_per_m2": 1.11, "work_to_part_J_per_m2": 1.11, "work_to_part_before_sides_relax_J_per_m2": 1.64, "work_to_part_by_PET_MAD_J_per_m2": 0.55, "given_back_as_sides_relax_J_per_m2": {"film": 0.25, "ceramic": 0.28}, "contact_angle_degrees": 102, "metal_surface_energy_J_per_m2": 1.41, "ceramic_surface_energy_mean_of_both_faces_J_per_m2": 0.95, "first_layer_above_highest_ceramic_atom_angstrom": 1.91, "first_layer_to_nearest_ceramic_atom": {"Au–Zn": {"least_angstrom": 2.48, "mean_angstrom": 2.74, "film_atoms": 7, "film_atoms_near_the_least": 5, "near_means_within_angstrom": 0.35}, "Au–O": {"least_angstrom": 2.9, "mean_angstrom": 3.15, "film_atoms": 7, "film_atoms_near_the_least": 4, "near_means_within_angstrom": 0.35}, "Au–Ti": {"least_angstrom": 3.98, "mean_angstrom": 4.31, "film_atoms": 7, "film_atoms_near_the_least": 4, "near_means_within_angstrom": 0.35}, "Cu–Zn": {"least_angstrom": 2.72, "mean_angstrom": 2.9, "film_atoms": 7, "film_atoms_near_the_least": 7, "near_means_within_angstrom": 0.35}, "Cu–O": {"least_angstrom": 2.13, "mean_angstrom": 2.42, "film_atoms": 7, "film_atoms_near_the_least": 5, "near_means_within_angstrom": 0.35}, "Cu–Ti": {"least_angstrom": 3.35, "mean_angstrom": 3.56, "film_atoms": 7, "film_atoms_near_the_least": 6, "near_means_within_angstrom": 0.35}}, "in_the_top_angstrom_of_a_cell_of_the_bare_face": "1 Zn and 3 O", "area_angstrom2": 88.7, "film_principal_strains": [0.0389, -0.0552], "angle_as_laid_between_film_shortest_in_plane_bond_and_face_shortest_repeat_degrees": 0.0, "k_mesh": [5, 2, 1], "electron_barrier_with_HSE06_edges_eV": 1.98, "ceramic_HSE06_gap_on_its_mesh_eV": 4.86, "barrier_range_over_the_middle_atoms_eV": 0.43, "barrier_definition": "The bulk's HSE06 conduction edge, lined up on the electrostatic potential at the slab's middle atoms, less the slab's r²SCAN+rVV10 Fermi level. The range is the span of those atoms' line-ups. That span is between single sites of a thin, relaxed slab, and isn't the mean's error. In 173 test designs the innermost atoms alone moved the mean by at most about 0.25 eV.", "bulk_HSE06_and_r2SCAN_edges_seconds_on_16_CPUs": 42, "crystals": ["ZnTiO₃ is indexed in R-3, with a = 5.060 Å, c = 13.821 Å, as DFT relaxed it. It started from the Materials Project's entry mp-14142, which PET-MAD relaxed first.", "CuAu is indexed in P4/mmm, with a = 2.845 Å, c = 3.533 Å, as DFT relaxed it. It started from the Crystallography Open Database's entry 9004223, which PET-MAD relaxed first."], "structure_relaxed_by_PET_MAD": {"cell_angstrom": [[2.53, 4.382, 0.0], [-15.179, 8.764, 0.0], [0.0, 0.0, 27.525]], "elements": ["Zn", "Zn", "Zn", "Zn", "O", "O", "O", "O", "O", "O", "O", "O", "O", "O", "O", "O", "Ti", "Ti", "Ti", "Ti", "Ti", "Ti", "Ti", "Ti", "O", "O", "O", "O", "O", "O", "O", "O", "O", "O", "O", "O", "Zn", "Zn", "Zn", "Zn", "Zn", "Zn", "Zn", "Zn", "O", "O", "O", "O", "O", "O", "O", "O", "O", "O", "O", "O", "Ti", "Ti", "Ti", "Ti", "Ti", "Ti", "Ti", "Ti", "O", "O", "O", "O", "O", "O", "O", "O", "O", "O", "O", "O", "Zn", "Zn", "Zn", "Zn", "Cu", "Cu", "Cu", "Cu", "Cu", "Cu", "Cu", "Au", "Au", "Au", "Au", "Au", "Au", "Au", "Cu", "Cu", "Cu", "Cu", "Cu", "Cu", "Cu", "Au", "Au", "Au", "Au", "Au", "Au", "Au", "Cu", "Cu", "Cu", "Cu", "Cu", "Cu", "Cu", "Au", "Au", "Au", "Au", "Au", "Au", "Au", "Cu", "Cu", "Cu", "Cu", "Cu", "Cu", "Cu", "Au", "Au", "Au", "Au", "Au", "Au", "Au"], "positions_angstrom": [[-7.589, 4.385, 5.5], [-10.118, 8.767, 5.5], [0.001, 0.003, 5.5], [-2.529, 4.385, 5.5], [-6.703, 6.012, 5.746], [-9.233, 10.393, 5.746], [0.886, 1.63, 5.746], [-1.644, 6.012, 5.746], [-6.908, 8.719, 5.747], [-11.968, 8.719, 5.747], [0.681, 4.337, 5.747], [-4.379, 4.337, 5.747], [-9.151, 7.189, 5.749], [-11.68, 11.571, 5.749], [-1.561, 2.807, 5.749], [-4.091, 7.189, 5.749], [-5.059, 5.846, 6.578], [-10.118, 5.846, 6.578], [-12.648, 10.228, 6.578], [-2.529, 1.464, 6.578], [-7.59, 7.306, 7.065], [-12.649, 7.306, 7.065], [-0.0, 2.924, 7.065], [-5.06, 2.924, 7.065], [-5.917, 7.166, 7.934], [-10.976, 7.166, 7.934], [-13.506, 11.547, 7.934], [-3.387, 2.784, 7.934], [-3.481, 5.926, 7.933], [-8.541, 5.926, 7.933], [-11.071, 10.308, 7.933], [-0.952, 1.545, 7.933], [-5.773, 4.441, 7.935], [-8.302, 8.822, 7.935], [-13.362, 8.822, 7.935], [-0.713, 4.441, 7.935], [-7.589, 4.382, 8.788], [-10.119, 8.764, 8.788], [0.0, 0.0, 8.788], [-2.53, 4.382, 8.788], [-5.042, 5.855, 9.511], [-10.114, 5.862, 9.513], [-12.665, 10.235, 9.505], [-2.545, 1.468, 9.502], [-9.269, 7.483, 10.421], [-11.772, 11.834, 10.388], [-1.688, 3.082, 10.344], [-4.219, 7.494, 10.392], [-6.85, 5.83, 10.428], [-9.374, 10.208, 10.458], [0.715, 1.398, 10.389], [-1.844, 5.796, 10.36], [-6.649, 8.708, 10.419], [-11.699, 8.694, 10.427], [0.951, 4.291, 10.34], [-4.135, 4.296, 10.383], [-7.587, 7.318, 11.297], [-10.162, 11.71, 11.3], [-0.04, 2.935, 11.241], [-2.519, 7.281, 11.259], [-5.045, 8.781, 11.704], [-10.137, 8.796, 11.71], [2.447, 4.408, 11.671], [-2.556, 4.378, 11.698], [-8.523, 8.586, 12.698], [-13.63, 8.586, 12.679], [-0.893, 4.249, 12.522], [-5.958, 4.194, 12.673], [-6.039, 7.489, 12.636], [-11.128, 7.518, 12.712], [1.529, 3.043, 12.526], [-3.488, 3.006, 12.537], [-8.29, 5.907, 12.543], [-10.832, 10.294, 12.555], [-0.762, 1.52, 12.502], [-3.277, 5.88, 12.517], [-5.109, 5.884, 13.137], [-7.613, 10.26, 13.052], [-12.682, 10.241, 13.066], [-0.014, 5.831, 13.247], [-11.406, 12.732, 14.748], [-23.977, 21.195, 14.845], [-12.347, 17.079, 15.287], [-18.269, 16.868, 14.792], [-15.002, 16.88, 15.3], [-20.954, 16.862, 15.077], [-21.229, 21.307, 14.854], [-13.364, 14.728, 15.381], [-10.51, 15.109, 15.507], [-16.503, 14.84, 15.454], [-19.678, 19.078, 15.406], [-16.781, 18.959, 15.496], [-22.481, 19.093, 15.562], [-25.401, 19.089, 15.399], [-11.996, 14.825, 17.654], [-24.258, 23.597, 17.694], [-14.91, 14.737, 17.576], [-18.226, 19.134, 17.671], [-15.318, 19.088, 17.683], [-21.037, 19.114, 17.701], [-24.009, 19.208, 17.684], [-13.222, 12.624, 17.531], [-25.529, 21.409, 17.24], [-13.65, 16.916, 17.593], [-19.425, 16.891, 17.396], [-16.587, 16.884, 17.518], [-19.81, 21.302, 17.458], [-22.658, 21.337, 17.394], [-11.851, 12.187, 19.809], [-24.139, 20.951, 19.809], [-12.212, 16.569, 19.809], [-17.995, 16.569, 19.809], [-15.104, 16.569, 19.809], [-18.356, 20.951, 19.809], [-21.247, 20.951, 19.809], [-13.477, 14.378, 19.809], [-10.586, 14.378, 19.809], [-16.369, 14.378, 19.809], [-19.621, 18.76, 19.809], [-16.73, 18.76, 19.809], [-22.512, 18.76, 19.809], [-22.874, 23.142, 19.809], [-11.993, 13.911, 22.025], [-24.281, 22.675, 22.025], [-14.884, 13.911, 22.025], [-18.137, 18.293, 22.025], [-15.246, 18.293, 22.025], [-21.028, 18.293, 22.025], [-21.39, 22.675, 22.025], [-10.728, 16.102, 22.025], [-25.546, 20.484, 22.025], [-13.62, 16.102, 22.025], [-19.402, 16.102, 22.025], [-16.511, 16.102, 22.025], [-19.763, 20.484, 22.025], [-22.654, 20.484, 22.025]]}, "structure_relaxed_by_DFT": {"cell_angstrom": [[2.53, 4.382, 0.0], [-15.179, 8.764, 0.0], [0.0, 0.0, 27.525]], "elements": ["Zn", "Zn", "Zn", "Zn", "O", "O", "O", "O", "O", "O", "O", "O", "O", "O", "O", "O", "Ti", "Ti", "Ti", "Ti", "Ti", "Ti", "Ti", "Ti", "O", "O", "O", "O", "O", "O", "O", "O", "O", "O", "O", "O", "Zn", "Zn", "Zn", "Zn", "Zn", "Zn", "Zn", "Zn", "O", "O", "O", "O", "O", "O", "O", "O", "O", "O", "O", "O", "Ti", "Ti", "Ti", "Ti", "Ti", "Ti", "Ti", "Ti", "O", "O", "O", "O", "O", "O", "O", "O", "O", "O", "O", "O", "Zn", "Zn", "Zn", "Zn", "Cu", "Cu", "Cu", "Cu", "Cu", "Cu", "Cu", "Au", "Au", "Au", "Au", "Au", "Au", "Au", "Cu", "Cu", "Cu", "Cu", "Cu", "Cu", "Cu", "Au", "Au", "Au", "Au", "Au", "Au", "Au", "Cu", "Cu", "Cu", "Cu", "Cu", "Cu", "Cu", "Au", "Au", "Au", "Au", "Au", "Au", "Au", "Cu", "Cu", "Cu", "Cu", "Cu", "Cu", "Cu", "Au", "Au", "Au", "Au", "Au", "Au", "Au"], "positions_angstrom": [[-7.589, 4.385, 5.5], [-10.118, 8.767, 5.5], [0.001, 0.003, 5.5], [-2.529, 4.385, 5.5], [-6.703, 6.012, 5.746], [-9.233, 10.393, 5.746], [0.886, 1.63, 5.746], [-1.644, 6.012, 5.746], [-6.908, 8.719, 5.747], [-11.968, 8.719, 5.747], [0.681, 4.337, 5.747], [-4.379, 4.337, 5.747], [-9.151, 7.189, 5.749], [-11.68, 11.571, 5.749], [-1.561, 2.807, 5.749], [-4.091, 7.189, 5.749], [-5.059, 5.846, 6.578], [-10.118, 5.846, 6.578], [-12.648, 10.228, 6.578], [-2.529, 1.464, 6.578], [-7.59, 7.306, 7.065], [-12.649, 7.306, 7.065], [-0.0, 2.924, 7.065], [-5.06, 2.924, 7.065], [-5.917, 7.166, 7.934], [-10.976, 7.166, 7.934], [-13.506, 11.547, 7.934], [-3.387, 2.784, 7.934], [-3.481, 5.926, 7.933], [-8.541, 5.926, 7.933], [-11.071, 10.308, 7.933], [-0.952, 1.545, 7.933], [-5.773, 4.441, 7.935], [-8.302, 8.822, 7.935], [-13.362, 8.822, 7.935], [-0.713, 4.441, 7.935], [-7.589, 4.382, 8.788], [-10.119, 8.764, 8.788], [0.0, 0.0, 8.788], [-2.53, 4.382, 8.788], [-5.034, 5.878, 9.513], [-10.107, 5.882, 9.516], [-12.66, 10.248, 9.51], [-2.536, 1.482, 9.502], [-9.263, 7.516, 10.407], [-11.769, 11.861, 10.37], [-1.684, 3.112, 10.318], [-4.214, 7.531, 10.374], [-6.837, 5.862, 10.417], [-9.363, 10.234, 10.457], [0.716, 1.419, 10.371], [-1.836, 5.822, 10.329], [-6.635, 8.73, 10.399], [-11.689, 8.714, 10.409], [0.96, 4.304, 10.311], [-4.122, 4.316, 10.347], [-7.579, 7.345, 11.292], [-10.164, 11.734, 11.298], [-0.037, 2.957, 11.232], [-2.504, 7.301, 11.242], [-5.029, 8.814, 11.693], [-10.136, 8.828, 11.702], [2.45, 4.438, 11.66], [-2.546, 4.406, 11.673], [-8.519, 8.619, 12.689], [-13.634, 8.613, 12.662], [-0.887, 4.284, 12.491], [-5.942, 4.229, 12.655], [-6.029, 7.531, 12.634], [-11.131, 7.551, 12.701], [1.524, 3.071, 12.497], [-3.484, 3.04, 12.505], [-8.291, 5.94, 12.504], [-10.848, 10.32, 12.528], [-0.776, 1.548, 12.458], [-3.278, 5.914, 12.453], [-5.082, 5.922, 13.141], [-7.599, 10.295, 13.042], [-12.696, 10.276, 13.072], [-0.018, 5.869, 13.257], [-11.509, 12.694, 14.736], [-24.006, 21.253, 14.781], [-12.298, 17.051, 15.158], [-18.242, 16.906, 14.713], [-15.079, 16.924, 15.191], [-20.966, 16.9, 14.956], [-21.228, 21.342, 14.783], [-13.428, 14.778, 15.361], [-10.536, 15.015, 15.499], [-16.481, 14.819, 15.461], [-19.688, 19.11, 15.381], [-16.801, 19.042, 15.484], [-22.507, 19.146, 15.522], [-25.416, 19.146, 15.366], [-12.038, 14.887, 17.621], [-24.247, 23.666, 17.649], [-14.91, 14.822, 17.58], [-18.254, 19.215, 17.632], [-15.335, 19.174, 17.642], [-21.045, 19.208, 17.652], [-24.034, 19.27, 17.635], [-13.232, 12.657, 17.414], [-25.532, 21.47, 17.241], [-13.65, 16.993, 17.463], [-19.445, 16.96, 17.321], [-16.59, 16.956, 17.429], [-19.808, 21.385, 17.36], [-22.665, 21.382, 17.312], [-11.856, 12.083, 19.723], [-24.143, 20.846, 19.723], [-12.217, 16.465, 19.723], [-17.999, 16.465, 19.723], [-15.108, 16.465, 19.723], [-18.361, 20.846, 19.723], [-21.252, 20.846, 19.723], [-13.482, 14.274, 19.723], [-10.591, 14.274, 19.723], [-16.373, 14.274, 19.723], [-19.626, 18.656, 19.723], [-16.734, 18.656, 19.723], [-22.517, 18.656, 19.723], [-22.878, 23.037, 19.723], [-11.998, 13.807, 21.939], [-24.285, 22.57, 21.939], [-14.889, 13.807, 21.939], [-18.142, 18.188, 21.939], [-15.25, 18.188, 21.939], [-21.033, 18.188, 21.939], [-21.394, 22.57, 21.939], [-10.733, 15.998, 21.939], [-25.55, 20.379, 21.939], [-13.624, 15.998, 21.939], [-19.406, 15.998, 21.939], [-16.515, 15.998, 21.939], [-19.768, 20.379, 21.939], [-22.659, 20.379, 21.939]]}, "notes_on_the_results": {"warnings": ["The ceramic's top, from which the height is taken, is at its highest Zn, and 0.47 Å above the bare face's. Of the atoms in its outer 1 Å, 4 of 4 Zn have risen by 0.26 to 0.47 Å and 4 of 12 O have risen by 0.11 to 0.16 Å. The rest have kept their heights within 0.1 Å."]}, "run_times": ["search of a film's placings with PET-MAD (136 atoms): 136 s on 16 vCPUs (AMD EPYC).", "r²SCAN+rVV10 relaxation of a slab, 5 runs (56 to 136 atoms): 78 to 950 s each on 16 vCPUs (AMD EPYC, Intel Xeon).", "r²SCAN+rVV10 levels of a slab (136 atoms): 250 s on 16 vCPUs (AMD EPYC)."]}